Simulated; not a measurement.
{"formula": "SrSiO3", "space_group": "C2/c", "property": "point defect", "of": {"defect": "Cl on O's site", "site": ["O", "8f", 0.2224, 0.4059, 0.3846]}, "method": {"name": "r²SCAN supercell at one k-point, searched from several starting structures in PBEsol, relaxed in VASP, given its energies by single points in our DFT code, corrected for its size, and set against HSE06's band edges", "program": "VASP 6.6.1 for the supercells' structures, with our DFT code for their energies, our DFT code for the band edges and the permittivity, and pydefect 0.10.1 for the correction", "known_error": "Twenty donors' levels were 0.15 eV from measured ones on average, but the seven deeper than 0.1 eV were 0.4 off and the worst 1.4; formation energies were 0.5 eV off for Schottky and Frenkel pairs, nearly all in halides, and a like calculation of neutral oxygen vacancies was 0.8 eV off. All those tests but the oxygen vacancies' had VASP's energies for the supercells, and not our DFT code's. The cells weren't relaxed again in our DFT code, which would usually change the energies only slightly. A capture's relaxation and emission peak are more sensitive to that."}, "notes": ["Charges from +1 to −1 were calculated, in a supercell of 90 atoms whose images lie 10.9 Å apart. There, at one mean-value k-point, away from Γ, VASP relaxed eleven defect structures with PBEsol, and then, with r²SCAN, the best at each charge that the defect held. A relaxation stops, often at its first step in the second functional, once it is predicted to gain under 4 meV more in the first or 8 meV in the second, and that gain is counted. One that runs out of steps may have up to 50 meV left. The size correction (after Kumagai and Oba) uses a static permittivity of 6.4 to 7.6 by axis. Of three sites it is on the one that is lowest at a charge of +1, by 0.11 and 1.51 eV in PBEsol. Its other charges were started only there, and on another site its levels may differ. Of the five sites that O has, only three were calculated.", "The remaining notes are on the crystal's structure and ground state.", "The gap in r²SCAN is typically 20 to 30% too narrow, by our tests."], "values": {"host_band_gap_eV": 6.42, "stable_charges": [1, -1], "transition_levels": [{"charges": "+1/-1", "above_valence_band_eV": 4.54, "below_conduction_band_eV": 1.88}], "formation_energy_with_fermi_level_at_valence_band_top_eV": {"+1": -1.78, "0": 3.12, "-1": 7.3}, "formation_energy_with_fermi_level_in_mid_gap_eV": 1.43, "growth_for_these_energies": {"favours_the_defect": "most", "chemical_potentials_from_elements_at_0_K_eV": {"Cl": -2.96, "O": -4.53}, "in_equilibrium_with": ["elemental Si", "solid SiO₂ from the Materials Project", "solid Sr₂SiO₃Cl₂ from the Materials Project"]}, "capture_of_a_carrier": {"charge_before": -1, "captures": "hole", "zero_phonon_line_eV": 4.18, "relaxation_energy_eV": 1.66, "mean_phonon_energy_meV": 61, "huang_rhys_factor": 27.3, "classical_barrier_to_nonradiative_capture_eV": 0.95, "emission_peak_if_radiative_eV": 2.52, "emission_width_at_300_K_eV": 0.82}}, "structure": {"cell": {"a": 12.346, "b": 7.152, "c": 10.892, "beta": 111.61}, "sites": [["Sr", "4c", 0.25, 0.25, 0], ["Sr", "8f", 0.0869, 0.2404, 0.4991], ["Si", "4e", 0, 0.8316, 0.25], ["Si", "8f", 0.1239, 0.4579, 0.2463], ["O", "4e", 0, 0.3686, 0.25], ["O", "8f", 0.0472, 0.0654, 0.8892], ["O", "8f", 0.1067, 0.3105, 0.7482], ["O", "8f", 0.127, 0.4079, 0.105], ["O", "8f", 0.2224, 0.4059, 0.3846]], "relaxed_in": "r²SCAN", "starting_structure": "a measured one from the Crystallography Open Database"}, "ground_state": {"method": "r²SCAN", "program": "our DFT code", "energy_above_hull_meV_per_atom": 0, "magnetic_order": "none"}, "notes_on_the_results": {"notes": ["Aligned by the mean electrostatic potential, HSE06's valence-band top lies 0.80 eV below r²SCAN's, and its conduction-band bottom 0.29 eV above r²SCAN's, whose gap is 5.32 eV with the supercell's settings. Unless it is said below, a deep level stays put while those edges move, so its depth changes by that edge's shift.", "The formation energies and levels are from single points in our DFT code with r²SCAN, at the same k-point, on the structures that VASP relaxed: the perfect cell's and the defect's at charges of +1, 0 and −1. The elements' energies are our DFT code's too, as the chemical potentials are. The structures, the spins, the orbitals that decide which states count and the relaxation that follows a capture are VASP's. So are r²SCAN's own gap and band edges above, and the energy by which the perfect crystal traps a carrier, which therefore compares only roughly with the energies here.", "The level (+1/−1) takes more than one electron at once (negative U), and there the charge 0 lies 0.36 eV higher.", "At a charge of +1, it has 1 Si at 2.04 Å and 1 Sr at 2.73 Å, where O had 1 Si at 1.59 Å and 1 Sr at 2.46 Å. At a charge of −1, it has 3 Si at 2.76 to 2.90 Å, 8 O at 2.88 to 3.08 Å and 6 Sr at 3.16 to 3.60 Å, where O had 1 Si at 1.59 Å, 2 Sr at 2.46 to 2.70 Å and 2 O at 2.61 to 2.83 Å, and lies 2.5 Å off the site.", "At a charge of −1 the defect can capture a hole from the valence-band top, which frees 4.18 eV. The atoms then move, by 4.3 amu^½ Å in mass-weighted distance, and give 1.66 eV to phonons, so the emission peaks at 2.52 eV. Of that relaxation, 0.42 eV is the correction for the cell's size, mostly for the ions' polarisation beyond it. The motion and its forces are only those within the cell. By the forces that set off that motion, the phonons' mean energy is 61 meV, and so the Huang–Rhys factor is 27. That makes the band 0.75 eV wide at half its height in the cold, and 0.82 eV at 300 K. The two states' parabolas cross 0.95 eV up, which is the classical barrier to capture without light. Any error in HSE06's gap passes into these energies. This capture is at the level (0/−1), 4.18 eV above the valence-band top and 2.24 eV below the conduction-band bottom. That isn't among the levels above, since the state at a charge of 0 misses being stable by 0.36 eV where it comes nearest. In that state, with one unpaired electron and 66% of the atoms' spin on one Si and one Cl, it has 2 Si at 2.39 to 2.98 Å, 2 O at 2.75 to 2.88 Å and 2 Sr at 2.99 to 3.02 Å, where O had 1 Si at 1.59 Å, 2 Sr at 2.46 to 2.70 Å and 1 O at 2.61 Å, and lies 2.0 Å off the site. Stiff modes rule the phonons' mean energy, so the Huang–Rhys factor is a lower bound. The hole is taken from its band's edge, though by this method it first traps itself in this crystal, by 0.90 eV, which would lower the zero-phonon line by as much. In our tests in GaN, this method's emission peaks were 0.15 to 0.9 eV too low.", "Cl₂ and O₂ are taken as no richer than at 1000 K and 1 bar, and all else is at 0 K. With the Fermi level less than 1.78 eV above the valence-band top its energy is below zero, so it would form until it had pushed the Fermi level back.", "At a charge of −1 it has moved so far that it is really an interstitial beside a vacancy. Only the nearest neighbours are listed, so longer bonds may be left out. HSE06 often makes so wide a gap too narrow, by a few tenths of an eV or, in the widest, by over 2 eV, so levels may lie further from one edge or both than is given, and one just inside the true gap may be missed. The edges' error also passes into the formation energies of charged states, and of those with a shallow or localised carrier."]}, "run_times": {"this_property": ["Our DFT code, r²SCAN single point, 5 runs: from 13 s (30 atoms, 24 k-points) to 2.4 min (90 atoms, 1 k-point, spin-polarised) on 4 vCPUs, summing to 6.3 min.", "Our DFT code, HSE06 single point with band energies (30 atoms, 15 k-points, bands at 1 k-point): 87 s on 16 vCPUs (AMD EPYC).", "Our DFT code, r²SCAN single point with band energies (30 atoms, 48 k-points, bands at 4 k-points): 8 s on 16 vCPUs (AMD EPYC).", "Our DFT code, r²SCAN DFPT Γ-point phonons, permittivity and Born charges with their ground state (30 atoms, 24 k-points, further k-points of its own for the field's response): 66 s on 16 vCPUs (AMD EPYC).", "pydefect, finite-size charge corrections, 11 runs: 2 to 3 s each on 4 vCPUs, summing to 24 s.", "Its runs, timed or not, include those on the perfect crystal, and any on an element, but not those behind its hull of competing phases."]}}